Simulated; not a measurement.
{"formula": "V14FeRu", "space_group": "P4/mmm", "property": "magnetic ordering temperature, exchange couplings and magnons", "method": {"name": "r²SCAN linear response, with a classical Monte Carlo", "program": "The DFT code and UppASD 6.0.2"}, "notes": ["The spins are turned slightly, with all the electrons free to relax, and the energy is mapped on E = −Σ J e·e over pairs of unit vectors, so a positive J favours parallel spins.", "The response is on a k-mesh of 432 points, with 172 empty bands and a smearing of 0.1 eV.", "The model leaves out anisotropy, which can hold a collinear order against a small gain.", "The Curie–Weiss temperature is much rougher than an ordering temperature, and can have the wrong sign where couplings compete.", "A coupling's neighbours are the number of such pairs that an atom of its first site has, on average.", "An element's sites are numbered as they come in the structure.", "The remaining notes are on the crystal's structure and ground state.", "r²SCAN puts the magnetic metals Cr, Fe and Co too low in energy beside many of their compounds, so one that has been made can seem unstable, most of all where that element is among its competing phases.", "r²SCAN can give a metal moments that are too large, or that the real one lacks, and can choose the wrong order."], "values": {"curie_temperature_K": null, "mean_field_temperature_K": null, "curie_weiss_temperature_K": -20, "model_keeps_the_order": false, "magnon_bandwidth_meV": null, "mean_spins_within_spheres_μB": {"V1": 0.32, "V3": 0.55, "V5": 0.26, "Fe": 1.42}, "chief_couplings": [{"pair": "V5–Fe", "distance_Å": 2.55, "neighbours": 1, "spins": "opposed", "J_meV": -12.1}, {"pair": "V5–Fe", "distance_Å": 4.9, "neighbours": 2, "spins": "opposed", "J_meV": -0.8}, {"pair": "V3–V5", "distance_Å": 2.56, "neighbours": 8, "spins": "opposed", "J_meV": -2.2}, {"pair": "V3–V5", "distance_Å": 4.95, "neighbours": 8, "spins": "opposed", "J_meV": 1.0}, {"pair": "V1–V5", "distance_Å": 2.56, "neighbours": 8, "spins": "opposed", "J_meV": -1.5}, {"pair": "V5–V5", "distance_Å": 2.93, "neighbours": 2, "spins": "parallel", "J_meV": -0.9}, {"pair": "V5–V5", "distance_Å": 2.95, "neighbours": 1, "spins": "parallel", "J_meV": 0.1}, {"pair": "V3–Fe", "distance_Å": 2.95, "neighbours": 2, "spins": "parallel", "J_meV": -0.33}, {"pair": "V3–V3", "distance_Å": 4.18, "neighbours": 4, "spins": "parallel", "J_meV": 3.0}, {"pair": "Fe–Fe", "distance_Å": 5.96, "neighbours": 2, "spins": "parallel", "J_meV": 4.4}]}, "structure": {"cell": {"a": 5.909, "c": 5.965}, "sites": [["V", "1a", 0, 0, 0], ["V", "1c", 0.5, 0.5, 0], ["V", "2e", 0, 0.5, 0.5], ["V", "2f", 0, 0.5, 0], ["V", "8r", 0.2483, 0.2483, 0.2526], ["Fe", "1b", 0, 0, 0.5], ["Ru", "1d", 0.5, 0.5, 0.5]], "relaxed_in": "r²SCAN", "starting_structure": "a calculated one from the Alexandria database"}, "ground_state": {"method": "r²SCAN", "program": "dft", "energy_above_hull_meV_per_atom": 14, "magnetic_order": "ferrimagnetic"}, "notes_on_the_results": {"notes": ["In this calculation it is a metal. The moments on V2 (0.12 μB) and V4 (0.20 μB) count as induced, and not as spins.", "All of one atom's couplings add up to: V1 +17.1, V3 +29.3, V5 +9.03, Fe +128 meV. In such a sum each counts as positive where it favours this order. The model fades them out between 7 and 14 Å, and each sum is of the faded ones, though the chief couplings are given whole. In the model, parallel spins lie 20 meV per spin above this order, with the structure held.", "Cooled in UppASD, the model ends in a spiral or canted state, 0.70 meV per spin below this order. That gain is 5.7% of the cooled state's energy. In that state the V3–V5 pairs at 4.95 Å that are opposed in this order have a mean cosine of +0.73, and the V5–Fe pairs at 6.48 Å that are opposed in this order have a mean cosine of +0.92.", "In a classical Monte Carlo (UppASD) the cooled state orders at 75 K, against 183 K in mean field. Since that state isn't the collinear order that was calculated, neither of its temperatures is given as a value. Couplings from small turns may not hold so far from the calculated order, so they suggest only that turning some spins would lower it. Pairs with the small moments of V1, V3 and V5 carry 96% of the couplings. Such moments change their size as they turn, which the model leaves out, so the temperatures are rough. In a ferrimagnet the Curie–Weiss temperature describes only the susceptibility far above the transition, and says little about the transition itself."]}, "run_times": {"this_property": ["r²SCAN single point (16 atoms, 5×5×5 k-mesh, spin-polarised, light settings): 18 s on 4 vCPUs (AMD EPYC).", "r²SCAN single point with exchange couplings (16 atoms, 432 k-points, spin-polarised): 1.9 h on 16 vCPUs (AMD EPYC).", "UppASD, classical Heisenberg Monte Carlo temperature scan with the model's ground state (12 spins and 4,028 couplings per cell, supercells of some thousands of spins): 1.9 min on 16 vCPUs (Intel Xeon).", "Together these used 31 vCPU-hours."]}}